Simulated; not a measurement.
{"formula": "MoAl12", "space_group": "Im-3", "property": "phonon-limited electrical resistivity", "method": {"name": "Harmonic phonons and their coupling to the electrons by linear response in r²SCAN, without spin–orbit coupling, and then the Boltzmann equation, whose result our own script scales to the converged plasma energy", "program": "dft", "known_error": "In our tests it gave 0.35 to 1.6 times the measured resistivities of 37 compounds, and typically 0.85 times."}, "notes": ["The mesh of phonons stands for a supercell 13 Å wide. The electrons' smearing of 0.4 eV, with which the phonons were calculated, can hide a weak charge-density wave. For the sums over the Fermi surface, the phonons and their coupling were interpolated onto a much denser mesh.", "The wire is a square one along an edge of the cubic cell, whose walls scatter every electron diffusely. Wires in other directions may differ: in our two tests on cubic metals, they gave up to 7% more in NiAl, and about twice as much in ReO₃.", "The mean free path isn't scaled to the converged plasma energy, and its convergence with the mesh for the Fermi surface wasn't checked. With an eighth of the points on the mesh for the Fermi surface, the resistivity comes out within 1%, and the wire's differs by under 1%. The full mesh's density of states is within 3% of the converged one. The phonons' own mesh wasn't refined.", "In our tests on 20 superconductors, λ in r²SCAN was typically 1.5 times the value inferred from experiment."], "caution": "Some of these results are doubtful; see the notes after them.", "structure": {"cell": {"a": 7.536}, "sites": [["Mo", "2a", 0, 0, 0], ["Al", "24g", 0, 0.1868, 0.3073]], "relaxed_in": "r²SCAN", "starting_structure": "a calculated one from the Materials Project"}, "values": {"resistivity_300K_microohm_cm": 23, "resistivity_rise_300K_percent_per_K": 0.4, "resistivity_77K_microohm_cm": 2.1, "resistivity_of_8nm_wire_along_best_of_three_axes_300K_microohm_cm": 50, "current_weighted_mean_free_path_300K_nm": 11, "drude_lifetime_300K_fs": 15, "electronic_thermal_conductivity_by_wiedemann_franz_300K_W_per_m_K": 33, "plasma_energy_eV": 3.8, "root_mean_square_fermi_speed_1e6_m_per_s": 0.59, "states_of_both_spins_at_fermi_level_per_eV_per_atom": 0.25, "electron_phonon_coupling_lambda": 0.3, "transport_electron_phonon_coupling": 0.29, "phonon_energy_below_which_half_of_the_transport_coupling_lies_meV": 28, "phonon_energy_below_which_half_of_the_resistivity_at_77K_lies_meV": 19}, "ground_state": {"method": "r²SCAN", "program": "dft", "energy_above_hull_meV_per_atom": 15, "magnetic_order": "none"}, "notes_on_the_results": {"notes": ["The density of states is averaged over much less than 0.1 eV, and a mean over that range differs from it.", "In μΩ cm, the resistivity is 1207 times the transport coupling, λ_tr, over the square of the plasma energy in eV, times 0.90 for how fully 300 K excites the phonons, and times 1.01 for the rest: the current favours the states that scatter least, and the bands change within kT of the Fermi level. The rise with temperature and the value at 77 K are by Ziman's formula, which at 77 K lay 10 to 80% above the full Boltzmann equation in our tests."]}, "run_times": {"this_property": ["r²SCAN single point, 2 runs (13 atoms): 6 s (8×8×8 k-mesh) and 7 s (4×4×4 k-mesh) on 4 vCPUs.", "r²SCAN relaxation (13 atoms, 6×6×6 k-mesh, 2 steps): 24 s on 4 vCPUs (AMD EPYC 7R43).", "r²SCAN DFPT electron–phonon coupling with its ground state, Boltzmann resistivity and Eliashberg equations (13 atoms, 6×6×6 k-mesh, 2×2×2 q-mesh, 14×14×14 fine k- and q-mesh): 19 min on 16 vCPUs (AMD EPYC).", "Together these used 5.1 vCPU-hours."]}}